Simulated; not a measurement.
{"formula": "Cu3CdTi4O12", "space_group": "Im-3", "property": "effective masses", "method": {"name": "r²SCAN without spin–orbit coupling or phonons, as the bare bands' conductivity masses, averaged over each edge's carriers at 300 K", "program": "The DFT code and BoltzTraP2 26.3.1", "known_error": "We have no test on magnets, whose masses depend strongly on the functional."}, "notes": ["The distance to the next band is the least at one k-point, among the states within 0.1 eV of the edge.", "The moments are held in their order, which a real crystal may have lost at 300 K. Another order, even of nearly the same energy, can halve or double a heavy mass.", "The remaining notes are on the crystal's structure and ground state.", "r²SCAN can choose the wrong magnetic order, or give one to a crystal that really has none."], "caution": "Some of these results are doubtful; see the notes after them.", "values": {"electron_mass_mₑ": 2.0, "electron_density_of_states_mass_mₑ": 5.7, "effective_density_of_conduction_states_at_300_K_per_cm3": 3.4e+20, "distance_to_the_next_conduction_band_of_its_spin_eV": 0.04, "hole_mass_mₑ": 2.8, "hole_density_of_states_mass_mₑ": 6.0, "effective_density_of_valence_states_at_300_K_per_cm3": 3.7e+20, "distance_to_the_next_valence_band_of_its_spin_eV": 0.0}, "structure": {"cell": {"a": 7.384}, "sites": [["Cu", "6b", 0, 0.5, 0.5], ["Cd", "2a", 0, 0, 0], ["Ti", "8c", 0.25, 0.25, 0.25], ["O", "24g", 0, 0.1782, 0.3047]], "relaxed_in": "r²SCAN", "starting_structure": "a measured one from the Crystallography Open Database"}, "ground_state": {"method": "r²SCAN", "program": "dft", "energy_above_hull_meV_per_atom": 32, "magnetic_order": "antiferromagnetic"}, "notes_on_the_results": {"notes": ["Three bands of one spin meet at the valence top.", "The gap of these bands, 1.22 eV, is well under HSE06's, 3.22, but HSE06 can overstate the gaps of such compounds, so either may be the nearer.", "The magnetic cell is twice as large as the crystal's primitive cell. That folds the bands, so the next band can be the same one, brought from another wavevector.", "A check of the slopes at some points suggests that the interpolation makes the holes about 8% too heavy.", "The remaining notes are on the crystal's structure and ground state.", "Without a U, the gap in r²SCAN of a compound with moments on an open d shell can be several times too narrow."]}, "run_times": {"this_property": ["r²SCAN single point with band energies, 8 runs (40 atoms, 108 k-points, spin-polarised): from 21 s (bands at 6 k-points) to 1.7 min (bands at 253 k-points) on 16 vCPUs (AMD EPYC), summing to 9.7 min.", "BoltzTraP2, band interpolation and Boltzmann transport (40 atoms, 18 bands, 328 irreducible k-points): 10 s on 4 vCPUs (Intel Xeon).", "Together these used 2.6 vCPU-hours."]}}